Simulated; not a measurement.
{"formula": "C17H16O3S", "space_group": "P-1", "property": "Bader charges", "method": {"name": "r²SCAN+rVV10, with Bader's analysis of the density", "program": "our DFT code", "known_error": "In our tests on over 100 crystals, our DFT code's and VASP's mean charges of an element differed by 0.01 e in the median, and by about 0.3 e at most, in perchlorates, where our DFT code's match a calculation with all the electrons."}, "notes": ["Sites are numbered by element in the order of the structure's list, and are given only where an element's atoms differ by 0.05 e or more.", "A Bader charge is not an oxidation state: in a salt it's usually smaller, and in an alloy it also counts how the atoms share the space.", "Our own script averages the atoms' charges, and gives any maximum of the density on a bond between two like atoms of a non-metal or metalloid to those atoms.", "The remaining notes are on the crystal's structure and ground state.", "In a crystal of molecules, the gap in r²SCAN+rVV10 was typically 35 to 45% narrower than by G₀W₀ in our tests."], "values": {"mean_charges_e": {"C": 0.02, "H": 0.05, "O": -1.31, "S": 2.7}, "charges_of_unlike_sites_e": {"C1": 0.0, "C2": 0.0, "C3": -0.03, "C4": 0.02, "C5": -0.03, "C6": -0.03, "C7": 0.42, "C8": -0.04, "C9": 0.0, "C10": 0.5, "C11": -0.03, "C12": 0.0, "C13": 0.0, "C14": -0.23, "C15": -0.02, "C16": -0.01, "C17": -0.18, "H1": 0.01, "H2": 0.04, "H3": 0.09, "H4": 0.04, "H5": 0.05, "H6": 0.07, "H7": 0.04, "H8": 0.03, "H9": 0.01, "H10": 0.11, "H11": 0.05, "H12": 0.1, "H13": 0.11, "H14": 0.03, "H15": 0.07, "H16": 0.02, "O1": -1.15, "O2": -1.38, "O3": -1.39}, "mean_basin_volumes_Å3": {"C": 10.3, "H": 6.6, "O": 16.3, "S": 6.7}}, "structure": {"cell": {"a": 7.194, "b": 9.966, "c": 10.977, "alpha": 115.43, "beta": 88.75, "gamma": 106.92}, "sites": [["C", "2i", 0.082, 0.2494, 0.2097], ["C", "2i", 0.0554, 0.6574, 0.77], ["C", "2i", 0.0911, 0.6109, 0.8685], ["C", "2i", 0.1377, 0.8188, 0.3863], ["C", "2i", 0.156, 0.6193, 0.6559], ["C", "2i", 0.19, 0.8309, 0.268], ["C", "2i", 0.2043, 0.9542, 0.5059], ["C", "2i", 0.228, 0.5342, 0.8571], ["C", "2i", 0.2489, 0.1621, 0.8678], ["C", "2i", 0.269, 0.1197, 0.7233], ["C", "2i", 0.2895, 0.5382, 0.6405], ["C", "2i", 0.3034, 0.9725, 0.2688], ["C", "2i", 0.3206, 0.0968, 0.5119], ["C", "2i", 0.327, 0.4986, 0.7423], ["C", "2i", 0.352, 0.9796, 0.1374], ["C", "2i", 0.3704, 0.1062, 0.3916], ["C", "2i", 0.3621, 0.2019, 0.6548], ["H", "2i", -0.0061, 0.8742, 0.8559], ["H", "2i", 0.0104, 0.6369, 0.956], ["H", "2i", 0.0532, 0.7084, 0.3845], ["H", "2i", 0.1362, 0.2574, 0.3053], ["H", "2i", 0.0974, 0.1576, 0.8855], ["H", "2i", 0.1307, 0.6532, 0.5777], ["H", "2i", 0.1462, 0.726, 0.1724], ["H", "2i", 0.2061, 0.2873, 0.1605], ["H", "2i", 0.228, 0.9858, 0.0861], ["H", "2i", 0.2607, 0.5049, 0.9368], ["H", "2i", 0.2827, 0.0786, 0.8962], ["H", "2i", 0.3458, 0.2792, 0.932], ["H", "2i", 0.3645, 0.5083, 0.5507], ["H", "2i", 0.3862, 0.8753, 0.0667], ["H", "2i", 0.4622, 0.2149, 0.3938], ["H", "2i", 0.4756, 0.0828, 0.1545], ["O", "2i", 0.1731, 0.969, 0.6344], ["O", "2i", 0.3786, 0.5806, 0.3761], ["O", "2i", 0.4116, 0.5543, 0.1407], ["S", "2i", 0.4992, 0.3982, 0.7244]], "relaxed_in": "r²SCAN+rVV10", "starting_structure": "a measured one from the Crystallography Open Database"}, "ground_state": {"method": "r²SCAN+rVV10", "program": "our DFT code", "energy_above_hull_meV_per_atom": 186, "magnetic_order": "none"}, "notes_on_the_results": {"notes": ["The remaining notes are on the crystal's structure and ground state.", "Its volume ends 6% smaller than in the measured structure from which it began. The calculation leaves out thermal and zero-point expansion."]}, "run_times": {"this_property": ["Our DFT code, r²SCAN+rVV10 single point with Bader charges (74 atoms, 72 k-points): 34 s on 16 vCPUs (AMD EPYC)."]}}